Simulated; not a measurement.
{"formula": "LaScO2S", "space_group": "P4mm", "property": "second-order optical susceptibility", "method": {"name": "r²SCAN perturbation theory to third order, for the electrons at low frequency with the ions held", "program": "The DFT code, with our own scripts for the figures over directions", "known_error": "In our tests on 17 crystals with gaps over 1.5 eV in r²SCAN, a main entry was typically 15% from the one measured with infrared light and at worst 3 times it, in NaNO₂, and small entries were far rougher."}, "notes": ["The response has local fields but no excitons, and keeps r²SCAN's own gap, which is about 3.7 eV on its k-mesh, though a mesh can miss the band edges.", "d is half of χ⁽²⁾, in Voigt's notation with x, y and z along a, b and c. Symmetry, and Kleinman's at low frequency, gives the entries that aren't listed, and all change sign in the inverted crystal.", "A powder's d is Kurtz and Perry's root mean square over orientations, which ignores phase matching. The largest d is a size, without its sign.", "The remaining notes are on the crystal's structure and ground state.", "The gap in r²SCAN is typically 20 to 30% too narrow, by our tests."], "structure": {"cell": {"a": 3.963, "c": 5.85}, "sites": [["La", "1a", 0, 0, 0], ["Sc", "1b", 0.5, 0.5, 0.35], ["O", "2c", 0.5, 0, 0.2405], ["S", "1b", 0.5, 0.5, 0.7776]], "relaxed_in": "r²SCAN", "starting_structure": "a calculated one from the Alexandria database"}, "values": {"powder_d_pm_per_V": 9.27, "largest_d_with_pump_and_harmonic_polarised_alike_pm_per_V": 18.8, "light_polarised_for_that_d": "along c", "d_pm_per_V": {"d33": 18.8, "d31": -7.78}, "refractive_indices_for_light_polarised": {"across c": 2.171, "along c": 2.142}, "miller_ratio_pm_per_V": 0.188}, "ground_state": {"method": "r²SCAN", "program": "dft", "energy_above_hull_meV_per_atom": 29, "magnetic_order": "none"}, "notes_on_the_results": {"notes": ["Miller's ratio is the powder's d over the cube of the mean linear susceptibility. The run bounds its own numerical error at 0.01 pm/V in an entry of d."]}, "run_times": {"this_property": ["r²SCAN DFPT Raman tensors and χ⁽²⁾ with their ground state (5 atoms, 48 k-points, 245-point k-mesh for the density and further k-points of its own for the field's response): 53 s on 16 vCPUs (Intel Xeon)."]}}